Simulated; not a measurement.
{"material": "Sr(001) on MoC(10−11) (tungsten carbide structure)", "family": "metal films on conducting carbides and nitrides", "design": {"metal": "Sr(001)", "substrate": "MoC(10-11)"}, "interface": "Sr(001) on MoC(10−11) (tungsten carbide structure)", "metal_structure": "fcc", "model": "A clean film on a clean face, at 0 K. It is strained to a common cell with at least six of its atoms to a layer, and never to a smaller one or a multiple of that, even where the two lattices match, so it usually meets the face at many different sites. The work of adhesion is the work to part them, or twice the metal's surface energy if that is less. The contact angle follows from it by the Young–Dupré equation.", "method": "r²SCAN+rVV10 with PAW at 450 eV, in the DFT code. The learned potential PET-MAD searched for the face's reconstruction and the film's placing, and DFT relaxed the lowest that it found, with the ceramic's lower half held and the film's outer layers rigid. There is no dipole correction. Each material's crystal and surface energy, and an insulator's band edges, were calculated once beforehand, and aren't among this design's timed runs.", "check_against_measurements": {"summary": "The work of adhesion was compared with published wetting, mostly read at second hand (Samsonov 1980, Xiao 1996, Nicholas 1998, Frage 2002, and others). Nearly all is of liquid drops, whose works were divided by 0.78, the median ratio of the liquids' measured tensions to the calculated surface energies. Only six pairs on these crystals were scored, too few for a verdict. Changes between Ag, Cu, Co and Ni on TiN were 0.89 J/m² off, against 1.68 for predicting none. The one change of substrate was 2.7 J/m² off, against a single doubtful angle for Co on ZrN, so the least change is supported only for a change of metal. On TiN and TiC, Ag, Cu, Co and Sn came out 0.5 to 1.2 J/m² too high. Pairs that reacted in the laboratory or were disputed were left out, though some are allowed here, such as Co on TiC. The angle was not scored, and the height is unchecked. Those six are all on the rock salt structure. Two that were found later, Cu on Mo₂C and Ag on Ti₂SnC, were missed by 0.1 and 0.2 J/m². The second was calculated to wet fully, so its value is just twice silver's surface energy. The other structures are unchecked, as are films of Sb, Bi and compounds.", "properties": {"work of adhesion": {"bar": "missed, with an error in a change of 1.30 J/m² where at most 0.45 was allowed, on 4 independent changes where 8 were needed", "least_change_taken_as_resolved": "1.5 J/m²"}}}, "caution": "Some of these results are doubtful; see the notes after them.", "work_of_adhesion_J_per_m2": 0.84, "work_to_part_J_per_m2": 1.7, "work_to_part_before_sides_relax_J_per_m2": 1.94, "work_to_part_by_PET_MAD_J_per_m2": 1.54, "given_back_as_sides_relax_J_per_m2": {"film": 0.19, "ceramic": 0.05}, "contact_angle_degrees": 0, "metal_surface_energy_J_per_m2": 0.42, "ceramic_surface_energy_mean_of_both_faces_J_per_m2": 3.87, "first_layer_above_highest_ceramic_atom_angstrom": 2.44, "first_layer_to_nearest_ceramic_atom": {"Sr–C": {"least_angstrom": 2.78, "mean_angstrom": 2.85, "film_atoms": 6, "film_atoms_near_the_least": 6, "near_means_within_angstrom": 0.35}, "Sr–Mo": {"least_angstrom": 2.91, "mean_angstrom": 3.14, "film_atoms": 6, "film_atoms_near_the_least": 5, "near_means_within_angstrom": 0.35}}, "in_the_top_angstrom_of_a_cell_of_the_bare_face": "1 Mo and 1 C", "area_angstrom2": 109.7, "film_principal_strains": [0.0549, -0.0577], "angle_as_laid_between_film_shortest_in_plane_bond_and_face_shortest_repeat_degrees": 8.7, "k_mesh": [5, 2, 1], "crystals": ["MoC is indexed in P-6m2, with a = 2.906 Å, c = 2.815 Å, as DFT relaxed it. It started from the Materials Project's entry mp-2305, which PET-MAD relaxed first."], "structure_relaxed_by_PET_MAD": {"cell_angstrom": [[-5.089, 2.712, 0.0], [-9.921, -16.273, 0.0], [0.0, 0.0, 30.676]], "elements": ["C", "C", "C", "C", "C", "C", "C", "C", "C", "C", "Mo", "Mo", "Mo", "Mo", "Mo", "Mo", "Mo", "Mo", "Mo", "Mo", "C", "C", "C", "C", "C", "C", "C", "C", "C", "C", "Mo", "Mo", "Mo", "Mo", "Mo", "Mo", "Mo", "Mo", "Mo", "Mo", "C", "C", "C", "C", "C", "C", "C", "C", "C", "C", "Mo", "Mo", "Mo", "Mo", "Mo", "Mo", "Mo", "Mo", "Mo", "Mo", "C", "C", "C", "C", "C", "C", "C", "C", "C", "C", "Mo", "Mo", "Mo", "Mo", "Mo", "Mo", "Mo", "Mo", "Mo", "Mo", "C", "C", "C", "C", "C", "C", "C", "C", "C", "C", "Mo", "Mo", "Mo", "Mo", "Mo", "Mo", "Mo", "Mo", "Mo", "Mo", "Sr", "Sr", "Sr", "Sr", "Sr", "Sr", "Sr", "Sr", "Sr", "Sr", "Sr", "Sr", "Sr", "Sr", "Sr", "Sr", "Sr", "Sr", "Sr", "Sr", "Sr", "Sr", "Sr", "Sr"], "positions_angstrom": [[-14.006, -13.174, 5.5], [-11.004, -10.462, 5.5], [-9.961, -13.174, 5.5], [-8.002, -7.75, 5.5], [-6.959, -10.462, 5.5], [-9.046, -5.038, 5.5], [-6.044, -2.326, 5.5], [-5.0, -5.038, 5.5], [-3.042, 0.386, 5.5], [-1.998, -2.326, 5.5], [-11.839, -12.34, 5.746], [-8.837, -9.628, 5.746], [-7.793, -12.341, 5.746], [-5.834, -6.916, 5.746], [-9.88, -6.916, 5.746], [-6.878, -4.204, 5.746], [-3.876, -1.492, 5.746], [-2.832, -4.204, 5.746], [-10.795, -15.053, 5.746], [-4.92, 1.22, 5.746], [-12.832, -11.166, 7.317], [-9.83, -8.454, 7.317], [-8.786, -11.166, 7.317], [-6.828, -5.742, 7.317], [-5.784, -8.454, 7.317], [-7.872, -3.03, 7.317], [-4.869, -0.317, 7.317], [-3.826, -3.03, 7.317], [-11.788, -13.878, 7.317], [-0.824, -0.317, 7.317], [-13.833, -13.108, 7.6], [-10.831, -10.396, 7.6], [-9.787, -13.108, 7.6], [-7.828, -7.683, 7.6], [-6.785, -10.396, 7.6], [-8.872, -4.971, 7.6], [-5.87, -2.259, 7.6], [-4.826, -4.971, 7.6], [-2.868, 0.453, 7.6], [-1.824, -2.259, 7.6], [-9.728, -14.641, 9.179], [-11.815, -9.217, 9.179], [-10.772, -11.929, 9.179], [-8.813, -6.505, 9.179], [-7.77, -9.217, 9.179], [-4.767, -6.505, 9.179], [-6.855, -1.081, 9.179], [-5.811, -3.793, 9.179], [-3.852, 1.631, 9.179], [-2.809, -1.081, 9.179], [-12.779, -11.145, 9.5], [-9.773, -8.435, 9.494], [-8.731, -11.15, 9.495], [-6.772, -5.726, 9.488], [-5.726, -8.44, 9.492], [-7.818, -3.007, 9.479], [-4.823, -0.291, 9.495], [-3.775, -3.0, 9.483], [-11.741, -13.855, 9.495], [-0.777, -0.296, 9.493], [-12.716, -12.679, 11.094], [-9.701, -9.968, 11.056], [-8.664, -12.676, 11.096], [-6.695, -7.267, 11.085], [-10.731, -7.262, 11.091], [-7.751, -4.544, 11.052], [-4.765, -1.817, 11.079], [-3.715, -4.543, 11.044], [-1.763, 0.886, 11.051], [-5.815, 0.892, 11.087], [-9.644, -14.606, 11.401], [-11.742, -9.193, 11.395], [-10.704, -11.909, 11.396], [-8.716, -6.482, 11.399], [-7.659, -9.19, 11.401], [-4.689, -6.5, 11.361], [-6.794, -1.04, 11.392], [-5.742, -3.752, 11.346], [-3.808, 1.662, 11.393], [-2.767, -1.054, 11.386], [-14.688, -13.417, 12.976], [-11.688, -10.731, 12.96], [-10.618, -13.44, 12.978], [-8.609, -8.019, 12.987], [-7.594, -10.706, 12.984], [-9.691, -5.308, 12.95], [-6.735, -2.56, 12.936], [-5.688, -5.306, 12.873], [-3.767, 0.127, 12.954], [-2.709, -2.593, 12.962], [-12.645, -12.701, 13.208], [-9.64, -9.947, 13.127], [-8.616, -12.615, 13.21], [-6.605, -7.21, 13.196], [-10.637, -7.283, 13.2], [-7.641, -4.483, 13.134], [-4.726, -1.828, 13.189], [-3.722, -4.554, 13.104], [-1.725, 0.901, 13.118], [-5.798, 0.949, 13.201], [-8.974, -5.33, 15.641], [-7.428, -1.114, 15.557], [-11.363, -10.674, 15.685], [-12.788, -6.646, 15.582], [-13.627, -16.036, 15.696], [-15.036, -11.997, 15.559], [-10.547, -3.894, 19.028], [-5.971, -2.601, 18.993], [-13.724, -9.337, 19.061], [-9.64, -7.959, 19.066], [-16.782, -14.801, 19.08], [-12.699, -13.403, 19.062], [-7.81, -5.274, 22.143], [-8.702, -1.206, 22.143], [-11.118, -10.698, 22.143], [-12.009, -6.63, 22.143], [-14.425, -16.122, 22.143], [-15.316, -12.054, 22.143], [-10.355, -3.918, 25.176], [-6.157, -2.562, 25.176], [-13.662, -9.342, 25.176], [-9.464, -7.986, 25.176], [-16.969, -14.766, 25.176], [-12.771, -13.41, 25.176]]}, "structure_relaxed_by_DFT": {"cell_angstrom": [[-5.089, 2.712, 0.0], [-9.921, -16.273, 0.0], [0.0, 0.0, 30.676]], "elements": ["C", "C", "C", "C", "C", "C", "C", "C", "C", "C", "Mo", "Mo", "Mo", "Mo", "Mo", "Mo", "Mo", "Mo", "Mo", "Mo", "C", "C", "C", "C", "C", "C", "C", "C", "C", "C", "Mo", "Mo", "Mo", "Mo", "Mo", "Mo", "Mo", "Mo", "Mo", "Mo", "C", "C", "C", "C", "C", "C", "C", "C", "C", "C", "Mo", "Mo", "Mo", "Mo", "Mo", "Mo", "Mo", "Mo", "Mo", "Mo", "C", "C", "C", "C", "C", "C", "C", "C", "C", "C", "Mo", "Mo", "Mo", "Mo", "Mo", "Mo", "Mo", "Mo", "Mo", "Mo", "C", "C", "C", "C", "C", "C", "C", "C", "C", "C", "Mo", "Mo", "Mo", "Mo", "Mo", "Mo", "Mo", "Mo", "Mo", "Mo", "Sr", "Sr", "Sr", "Sr", "Sr", "Sr", "Sr", "Sr", "Sr", "Sr", "Sr", "Sr", "Sr", "Sr", "Sr", "Sr", "Sr", "Sr", "Sr", "Sr", "Sr", "Sr", "Sr", "Sr"], "positions_angstrom": [[-14.006, -13.174, 5.5], [-11.004, -10.462, 5.5], [-9.961, -13.174, 5.5], [-8.002, -7.75, 5.5], [-6.959, -10.462, 5.5], [-9.046, -5.038, 5.5], [-6.044, -2.326, 5.5], [-5.0, -5.038, 5.5], [-3.042, 0.386, 5.5], [-1.998, -2.326, 5.5], [-11.839, -12.34, 5.746], [-8.837, -9.628, 5.746], [-7.793, -12.341, 5.746], [-5.834, -6.916, 5.746], [-9.88, -6.916, 5.746], [-6.878, -4.204, 5.746], [-3.876, -1.492, 5.746], [-2.832, -4.204, 5.746], [-10.795, -15.053, 5.746], [-4.92, 1.22, 5.746], [-12.832, -11.166, 7.317], [-9.83, -8.454, 7.317], [-8.786, -11.166, 7.317], [-6.828, -5.742, 7.317], [-5.784, -8.454, 7.317], [-7.872, -3.03, 7.317], [-4.869, -0.317, 7.317], [-3.826, -3.03, 7.317], [-11.788, -13.878, 7.317], [-0.824, -0.317, 7.317], [-13.833, -13.108, 7.6], [-10.831, -10.396, 7.6], [-9.787, -13.108, 7.6], [-7.828, -7.683, 7.6], [-6.785, -10.396, 7.6], [-8.872, -4.971, 7.6], [-5.87, -2.259, 7.6], [-4.826, -4.971, 7.6], [-2.868, 0.453, 7.6], [-1.824, -2.259, 7.6], [-9.728, -14.641, 9.179], [-11.815, -9.217, 9.179], [-10.772, -11.929, 9.179], [-8.813, -6.505, 9.179], [-7.77, -9.217, 9.179], [-4.767, -6.505, 9.179], [-6.855, -1.081, 9.179], [-5.811, -3.793, 9.179], [-3.852, 1.631, 9.179], [-2.809, -1.081, 9.179], [-12.779, -11.145, 9.495], [-9.774, -8.434, 9.491], [-8.733, -11.148, 9.492], [-6.772, -5.724, 9.484], [-5.726, -8.437, 9.491], [-7.819, -3.007, 9.48], [-4.821, -0.293, 9.491], [-3.776, -3.004, 9.484], [-11.74, -13.856, 9.492], [-0.776, -0.296, 9.49], [-12.731, -12.683, 11.092], [-9.724, -9.974, 11.057], [-8.682, -12.683, 11.094], [-6.713, -7.268, 11.088], [-10.754, -7.261, 11.082], [-7.771, -4.546, 11.047], [-4.777, -1.824, 11.079], [-3.734, -4.547, 11.045], [-1.779, 0.878, 11.056], [-5.826, 0.88, 11.081], [-9.661, -14.613, 11.382], [-11.754, -9.192, 11.373], [-10.709, -11.912, 11.377], [-8.725, -6.485, 11.375], [-7.686, -9.191, 11.383], [-4.7, -6.496, 11.342], [-6.808, -1.051, 11.37], [-5.756, -3.755, 11.34], [-3.809, 1.661, 11.374], [-2.765, -1.059, 11.366], [-14.701, -13.415, 12.976], [-11.707, -10.737, 12.971], [-10.628, -13.46, 12.978], [-8.626, -8.024, 12.991], [-7.632, -10.703, 12.968], [-9.701, -5.31, 12.955], [-6.752, -2.553, 12.954], [-5.731, -5.312, 12.852], [-3.779, 0.119, 12.962], [-2.717, -2.62, 12.95], [-12.639, -12.692, 13.192], [-9.679, -9.942, 13.121], [-8.604, -12.618, 13.199], [-6.592, -7.2, 13.197], [-10.644, -7.276, 13.168], [-7.657, -4.485, 13.123], [-4.708, -1.819, 13.173], [-3.737, -4.548, 13.107], [-1.74, 0.887, 13.118], [-5.786, 0.944, 13.176], [-8.962, -5.627, 15.641], [-7.334, -1.177, 15.516], [-11.382, -10.799, 15.752], [-12.792, -6.827, 15.583], [-13.67, -15.937, 15.733], [-15.034, -11.972, 15.596], [-10.527, -3.924, 18.96], [-5.958, -2.594, 19.001], [-13.734, -9.365, 19.026], [-9.65, -8.027, 19.022], [-16.766, -14.788, 18.999], [-12.691, -13.401, 19.022], [-7.806, -5.28, 22.097], [-8.697, -1.212, 22.097], [-11.113, -10.704, 22.097], [-12.004, -6.636, 22.097], [-14.42, -16.128, 22.097], [-15.311, -12.06, 22.097], [-10.35, -3.924, 25.13], [-6.152, -2.568, 25.13], [-13.657, -9.348, 25.13], [-9.459, -7.992, 25.13], [-16.964, -14.772, 25.13], [-12.766, -13.416, 25.13]]}, "work_of_adhesion_is_capped": "The calculated work to part is larger than the metal's own work of cohesion, so the work of adhesion is the latter. The work to part is the interface's, and a margin of under about 0.1 J/m² doesn't settle which would break first.", "notes_on_the_results": {"warnings": ["The first layer's atoms have moved sideways against one another by 0.9 Å in rms, so that layer has turned or rearranged under the rest of the film, and the results are for that structure. In PET-MAD this placing takes 1.54 J/m² to part, against a median of 1.52 for all 16."]}, "run_times": ["search of a film's placings with PET-MAD (124 atoms): 112 s on 16 vCPUs (AMD EPYC).", "r²SCAN+rVV10 relaxation of a slab, 5 runs (24 to 124 atoms): 24 to 331 s each on 16 vCPUs (AMD EPYC)."]}